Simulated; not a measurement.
{"case": "Ga in place of Si at the interface of CoSi₂(001) on Si(001), sevenfold", "method": "The results below are calculated by density functional theory, and not measured. Each follows the name of its functional. The learned potential PET-MAD relaxed 227 starting structures. From its lowest and displacements of the best, r²SCAN in our DFT code (PAW, 500 eV, Gaussian smearing of 0.1 eV) relaxed 23 to 0.02 eV/Å on a shifted 3×3 k-mesh, and gave the listed sites' values on 6×6. The slab has a dipole correction. Its two ends are held, at the distance that PET-MAD's relaxation or else the clean cell gave, unless r²SCAN's stress across it was over 0.3 GPa and so reset that. HSE06, also in our DFT code, ran on the whole cell at r²SCAN's structures. Its value is its difference from r²SCAN on 4×4, added to r²SCAN's. Taking that on 3×3 instead moves the energies and shifts that are given by up to 0.10 eV. For 4 of HSE06's sites our DFT code warned that a state with a gap or unpaired electrons might lie lower, which wasn't pursued. Band edges are the bulk crystal's in the same functional, placed in the cell by the potential at its atoms. For the lower density, only each region's lowest site, and any undistorted rival of a distorted one, were relaxed again by r²SCAN in a wider cell, with spin where they had it and values on 3×3. The meshes leave a change of under about 0.03 eV between the densities unresolved. A site has spin only where a moment is given. Nothing has spin–orbit coupling.", "check_against_measurements": "This method failed its check against measurements: r²SCAN missed 14 segregation and partition energies at silicides and germanides by 0.46 eV (root mean square), against 0.28 eV for guessing zero, though nearly all of those rest on one study each and about half weren't at equilibrium. Its shifts at the lowest site missed 22 measured changes in the effective barrier, mostly at unknown densities of dopant, by 0.26 eV, against 0.29 eV for guessing no change, and had the right sign for only 11 of the 15 that were 0.1 eV or more. No measurement tested the segregation energy from the semiconductor's interior, which site is lowest, the barriers themselves, or any value in HSE06 or at the lower density.", "numerical_checks": "In 24 cases at contacts, r²SCAN single points in VASP came within 0.08 eV of our DFT code's for one segregation energy each and any shift, and a finer k-mesh moved those by up to 0.04 eV. A longer search found no lower site for that energy but for a form of Se in Si that only a dense sheet can take. A slab thinner by a fifth moved four dopants' energies at one contact by up to 0.07 eV from the semiconductor's interior and 0.13 eV from the metal's.", "limits": "This is one ordered interface at 0 K, with one dopant atom in each cell. It has no steps, dislocations, vacancies, clusters or second phases, which can dominate a real sample, and nothing tests whether so much of the dopant would dissolve.", "interface": "Calculated figures here are r²SCAN's, unless another method is named. CoSi₂ (fluorite type, space group Fm-3m, with a = 5.32 Å before straining) is laid with its (001) face on Si(001), and its [1 0 0] direction along the semiconductor's [1 0 0]. The semiconductor has r²SCAN's own lattice, and the contact is strained to fit it, by +2.4% both along that direction and across it. That leaves it under a mean tension of 3.8 GPa, which a relaxed film lacks. That stress lowers a dopant's energy inside the contact by about 0.12 eV for each 5 Å³ that it adds, and does the opposite for one that shrinks the crystal. The Si ends in a plane of 4 Si, with 2 bonds between those atoms. The next plane has 4 Co, and the one over it 8 Si. The bonds from the semiconductor to the contact, up to 1.2 times the sum of the covalent radii, are 12 Si–Co of 2.31 to 2.33 Å and 4 Si–Si of 2.48 Å. Each Co atom at the interface has seven Si neighbours. The slab has 30 Å of the semiconductor under 14 Å of the contact. The contact's far face is held on the strained crystal's sites, and is bare. Hydrogen closes every bond of the semiconductor's far face. The learned potential PET-MAD searched over where each crystal ends and how the two lie, with single atoms of Co and Si added or removed, and r²SCAN relaxed 10 of its lowest structures. This one was picked for its whole plane of sevenfold Co, and lay about 0.1 J/m² over the lowest. Short anneals with that potential then found no lower arrangement of the same atoms. The search may have missed a lower structure, and kept only abrupt ones, so any mixing or further reaction of the two crystals is left out. The structure wasn't compared with a measured one.", "definitions": "The segregation energy is that of the cell with Ga on the lowest site found at the interface, less that with it on the lowest found in one side's interior, both in place of Si. It is negative where the dopant prefers the interface, which reaches from about 3.8 Å under the boundary to 3.8 Å over it. The boundary is the height at which Si, below, meets CoSi₂. The energies in sites count from that lowest site at the interface. Every cell is neutral and has one dopant, so in an interior too the dopants form a sheet. Its carriers can pass to the other side, 1 to 2 nm away, so that reference isn't a bulk crystal's at a set Fermi level. The shift is the doped cell's barrier for electrons less the clean cell's, from the electrostatic potential at the deep atoms of each side, so that it includes any band bending in the first 1 to 2 nm. The barrier for holes changes by as much the other way. A barrier lies between the Fermi level and a band edge of bulk Si, and is negative where the Fermi level is in that band. Ga was also tried in place of Co or as an interstitial, with DFT only where the potential put that near the lowest. Sites that replace different atoms are compared at the chemical potentials that the crystals Si and CoSi₂ set.", "warnings": ["In r²SCAN the fit leaves CoSi₂ under a mean tension of 3.8 GPa, which can move a misfitting dopant's energy there by tenths of an eV from a relaxed film's.", "Some of these results are doubtful; see the notes after them."], "dopant_density_in_1e14_per_cm2": 1.69, "segregation_energy_eV": {"from the interior of Si": {"r2SCAN": -0.52, "HSE06": -0.71}, "from the interior of CoSi₂": {"r2SCAN": -0.41, "HSE06": -0.36}}, "electron_barrier_shift_eV": {"r2SCAN": 0.16, "HSE06": 0.23}, "lowest_site_at_the_interface": {"relaxed_in": "r2SCAN", "place": "the second atomic layer of Si", "sort": "in place of Si", "height_over_the_boundary_A": -1.9, "neighbours": "4 Si at 2.35 to 2.47 Å and 1 Co at 2.46 Å", "replaces_atom": 87}, "partition_energy_eV": {"inside CoSi₂ less inside Si": {"r2SCAN": -0.11, "HSE06": -0.35}}, "barriers_eV": {"r2SCAN": {"clean": {"for electrons": 0.49, "for holes": 0.28}, "doped": {"for electrons": 0.65, "for holes": 0.12}}, "HSE06": {"clean": {"for electrons": 0.68, "for holes": 0.47}, "doped": {"for electrons": 0.91, "for holes": 0.24}}}, "at_a_lower_density_in_r2SCAN": {"dopant_density_in_1e14_per_cm2": 0.84, "segregation_energy_eV": {"from the interior of Si": -0.47, "from the interior of CoSi₂": -0.43}, "electron_barrier_shift_eV": 0.09, "neighbours_at_the_interface": "4 Si at 2.35 to 2.46 Å and 1 Co at 2.47 Å"}, "over_all_sorts_of_site_in_r2SCAN": {"lowest_sort": {"at the interface": "as an interstitial", "inside Si": "in place of Si", "inside CoSi₂": "in place of Si"}, "segregation_energy_eV": {"from the interior of Si": -0.91, "from the interior of CoSi₂": -0.8}, "electron_barrier_shift_eV": -0.08}, "sites": [{"relaxed_in": "r2SCAN", "place": "the interior of Si", "sort": "in place of Si", "height_over_the_boundary_A": -16.8, "neighbours": "4 Si at 2.38 Å", "replaces_atom": 43, "counts_as_the_interface": false, "energy_eV": {"r2SCAN": 0.52, "HSE06": 0.71}, "raises_the_upper_ends_levels_against_the_lowers_by_eV": {"r2SCAN": -0.31}}, {"relaxed_in": "r2SCAN", "place": "the seventh atomic layer of Si", "sort": "in place of Si", "height_over_the_boundary_A": -8.6, "neighbours": "4 Si at 2.38 Å", "replaces_atom": 60, "counts_as_the_interface": false, "energy_eV": {"r2SCAN": 0.45}, "raises_the_upper_ends_levels_against_the_lowers_by_eV": {"r2SCAN": -0.27}}, {"relaxed_in": "r2SCAN", "place": "the third atomic layer of Si", "sort": "in place of Si", "height_over_the_boundary_A": -3.1, "neighbours": "4 Si at 2.38 Å", "replaces_atom": 90, "counts_as_the_interface": true, "energy_eV": {"r2SCAN": 0.1, "HSE06": 0.16}, "electron_barrier_shift_eV": {"r2SCAN": 0.28, "HSE06": 0.43}}, {"relaxed_in": "r2SCAN", "place": "the second atomic layer of Si", "sort": "in place of Si", "height_over_the_boundary_A": -1.9, "neighbours": "4 Si at 2.35 to 2.47 Å and 1 Co at 2.46 Å", "replaces_atom": 87, "counts_as_the_interface": true, "energy_eV": {"r2SCAN": 0.0, "HSE06": 0.0}, "electron_barrier_shift_eV": {"r2SCAN": 0.16, "HSE06": 0.23}}, {"relaxed_in": "r2SCAN", "place": "the first atomic layer of Si", "sort": "in place of Si", "height_over_the_boundary_A": -0.6, "neighbours": "2 Co at 2.40 Å and 4 Si at 2.44 to 2.58 Å", "replaces_atom": 88, "counts_as_the_interface": true, "energy_eV": {"r2SCAN": 0.1}, "electron_barrier_shift_eV": {"r2SCAN": 0.04}}, {"relaxed_in": "r2SCAN", "place": "the interface", "sort": "as an interstitial", "height_over_the_boundary_A": 0.1, "neighbours": "5 Co at 2.63 to 3.01 Å and 6 Si at 2.69 to 2.76 Å", "counts_as_the_interface": true, "energy_eV": {"r2SCAN": -0.39, "HSE06": -0.69}, "electron_barrier_shift_eV": {"r2SCAN": -0.08, "HSE06": -0.1}}, {"relaxed_in": "r2SCAN", "place": "the second atomic layer of CoSi₂", "sort": "in place of Si", "height_over_the_boundary_A": 1.6, "neighbours": "4 Co at 2.44 Å", "replaces_atom": 103, "counts_as_the_interface": true, "energy_eV": {"r2SCAN": 0.16}, "electron_barrier_shift_eV": {"r2SCAN": 0.0}}, {"relaxed_in": "r2SCAN", "place": "the interior of CoSi₂", "sort": "in place of Co", "height_over_the_boundary_A": 8.3, "neighbours": "8 Si at 2.49 to 2.51 Å", "replaces_atom": 131, "counts_as_the_interface": false, "energy_eV": {"r2SCAN": 0.52}}, {"relaxed_in": "r2SCAN", "place": "the interior of CoSi₂", "sort": "in place of Si", "height_over_the_boundary_A": 9.6, "neighbours": "4 Co at 2.38 to 2.40 Å and 2 Si at 2.63 to 2.65 Å", "replaces_atom": 142, "counts_as_the_interface": false, "energy_eV": {"r2SCAN": 0.41, "HSE06": 0.36}}], "change_in_an_electrons_potential_energy": {"about": "In r²SCAN, with the dopant on that lowest site: the median over the other atoms in slices of 4 Å, against the deep atoms of Si.", "height_over_the_boundary_A": [-30, -26, -22, -18, -14, -10, -6, -2, 2, 6, 10, 14], "eV": [0.0, 0.0, 0.0, 0.0, 0.0, 0.0, 0.01, -0.06, -0.16, -0.16, -0.16, -0.16]}, "structures": {"about": "Cartesian positions in Å, both relaxed in r²SCAN. The doped one has the lowest site at the interface, and began from PET-MAD's relaxed structure. Atoms count from 1.", "cell": [[7.6993, 0.0, 0.0], [0.0, 7.6993, 0.0], [0.0, 0.0, 59.48]], "boundary_z": 38.18, "held_atoms": [1, 2, 9, 10, 17, 18, 25, 26, 33, 34, 35, 36, 37, 38, 39, 40, 146, 147, 148, 154, 155, 156, 162, 163, 164, 170, 171, 172], "clean": ["Si 1.599 5.771 7.873", "Si 1.946 7.696 9.159", "Si 3.868 3.846 10.517", "Si 3.832 5.771 11.877", "Si 5.757 1.921 13.237", "Si 5.760 3.846 14.598", "Si 7.685 7.695 15.959", "Si 7.686 1.921 17.321", "Si 1.598 1.921 7.873", "Si 1.947 3.846 9.159", "Si 3.867 7.696 10.517", "Si 3.832 1.921 11.877", "Si 5.757 5.771 13.238", "Si 5.760 7.696 14.598", "Si 7.686 3.845 15.959", "Si 7.686 5.770 17.320", "Si 5.449 5.771 7.873", "Si 5.796 7.695 9.159", "Si 0.018 3.846 10.518", "Si 7.681 5.771 11.877", "Si 1.907 1.921 13.237", "Si 1.911 3.846 14.598", "Si 3.836 7.695 15.959", "Si 3.837 1.921 17.321", "Si 5.449 1.921 7.873", "Si 5.797 3.846 9.158", "Si 0.018 7.695 10.518", "Si 7.681 1.921 11.877", "Si 1.907 5.771 13.238", "Si 1.911 7.696 14.598", "Si 3.836 3.845 15.959", "Si 3.837 5.770 17.320", "H 0.125 5.770 7.671", "H 2.165 5.771 6.500", "H 2.165 1.922 6.500", "H 0.125 1.922 7.671", "H 3.975 5.770 7.671", "H 6.015 5.771 6.500", "H 3.975 1.921 7.671", "H 6.015 1.921 6.500", "Si 1.912 5.770 18.681", "Si 1.913 7.694 20.043", "Si 3.838 3.846 21.404", "Si 3.840 5.770 22.767", "Si 5.765 1.920 24.123", "Si 5.766 3.842 25.487", "Si 7.691 7.698 26.848", "Si 7.692 1.920 28.217", "Si 1.918 5.770 29.559", "Si 1.920 7.683 30.931", "Si 3.845 3.857 32.292", "Si 1.912 1.920 18.682", "Si 1.913 3.846 20.042", "Si 3.838 7.694 21.404", "Si 3.840 1.920 22.763", "Si 5.765 5.770 24.129", "Si 5.766 7.697 25.487", "Si 7.691 3.841 26.848", "Si 7.692 5.770 28.201", "Si 1.918 1.920 29.581", "Si 1.920 3.857 30.931", "Si 3.845 7.683 32.292", "Si 5.762 5.770 18.681", "Si 5.763 7.694 20.043", "Si 7.688 3.846 21.404", "Si 7.689 5.770 22.767", "Si 1.915 1.920 24.123", "Si 1.916 3.842 25.487", "Si 3.841 7.699 26.848", "Si 3.843 1.920 28.217", "Si 5.768 5.770 29.559", "Si 5.769 7.682 30.931", "Si 7.694 3.857 32.292", "Si 5.762 1.921 18.682", "Si 5.763 3.846 20.043", "Si 7.688 7.694 21.404", "Si 7.689 1.920 22.763", "Si 1.915 5.770 24.128", "Si 1.916 7.697 25.487", "Si 3.842 3.841 26.848", "Si 3.843 5.770 28.201", "Si 5.768 1.920 29.581", "Si 5.769 3.857 30.931", "Si 7.694 7.683 32.292", "Si 3.846 5.770 33.680", "Si 5.771 1.920 34.978", "Si 5.773 3.821 36.381", "Si 7.698 0.709 37.637", "Si 3.846 1.920 33.625", "Si 5.771 5.770 35.058", "Si 5.773 0.019 36.381", "Si 7.698 3.131 37.637", "Si 7.696 5.770 33.680", "Si 1.921 1.920 34.978", "Si 1.923 3.821 36.381", "Si 3.848 0.709 37.637", "Si 7.696 1.920 33.625", "Si 1.921 5.770 35.058", "Si 1.923 0.019 36.381", "Si 3.848 3.131 37.637", "Co 5.773 3.785 38.724", "Si 7.698 3.821 40.020", "Si 5.776 5.769 39.961", "Co 3.849 1.920 41.366", "Si 5.774 1.919 42.620", "Si 3.850 3.871 42.597", "Co 1.926 7.679 43.889", "Co 5.773 0.054 38.724", "Si 7.698 0.018 40.020", "Si 5.774 1.920 40.096", "Co 3.851 5.769 41.255", "Si 5.775 5.769 42.556", "Si 3.850 7.667 42.597", "Co 1.926 3.858 43.888", "Co 1.924 3.786 38.724", "Si 3.849 3.821 40.020", "Si 1.926 5.769 39.961", "Co 7.699 1.919 41.366", "Si 1.925 1.919 42.620", "Si 7.700 3.871 42.597", "Co 5.775 7.679 43.889", "Co 1.924 0.054 38.724", "Si 3.849 0.018 40.020", "Si 1.925 1.920 40.096", "Co 7.700 5.769 41.256", "Si 1.926 5.769 42.556", "Si 7.700 7.667 42.597", "Co 5.775 3.858 43.888", "Si 3.850 -0.003 45.192", "Si 1.925 1.919 45.200", "Co 7.700 5.769 46.493", "Si 3.850 3.841 45.192", "Si 1.925 5.769 45.202", "Co 7.700 1.919 46.500", "Si 7.700 -0.003 45.192", "Si 5.775 1.919 45.200", "Co 3.850 5.769 46.493", "Si 7.700 3.841 45.192", "Si 5.775 5.769 45.202", "Co 3.850 1.919 46.500", "Si 1.925 5.768 47.794", "Si 7.699 7.688 47.800", "Co 5.775 3.844 49.102", "Si 7.699 3.842 50.396", "Si 5.774 5.768 50.394", "Co 3.849 1.918 51.686", "Si 5.774 1.919 52.980", "Si 3.849 3.843 52.980", "Si 1.925 1.919 47.794", "Si 7.699 3.849 47.800", "Co 5.775 7.693 49.102", "Si 7.699 7.694 50.396", "Si 5.774 1.919 50.393", "Co 3.849 5.768 51.686", "Si 5.774 5.768 52.980", "Si 3.849 7.693 52.980", "Si 5.775 5.768 47.794", "Si 3.850 7.688 47.800", "Co 1.925 3.844 49.102", "Si 3.850 3.842 50.396", "Si 1.924 5.768 50.394", "Co 0.000 1.918 51.686", "Si 1.924 1.919 52.980", "Si 0.000 3.843 52.980", "Si 5.775 1.919 47.795", "Si 3.850 3.849 47.800", "Co 1.925 7.693 49.102", "Si 3.850 7.694 50.396", "Si 1.924 1.919 50.393", "Co 0.000 5.768 51.686", "Si 1.924 5.768 52.980", "Si 0.000 7.693 52.980"], "doped": ["Si 1.599 5.771 7.799", "Si 1.946 7.696 9.084", "Si 3.868 3.848 10.444", "Si 3.831 5.773 11.805", "Si 5.757 1.925 13.166", "Si 5.760 3.850 14.528", "Si 7.685 7.702 15.890", "Si 7.685 1.928 17.253", "Si 1.598 1.921 7.799", "Si 1.947 3.846 9.084", "Si 3.867 7.698 10.444", "Si 3.832 1.924 11.805", "Si 5.756 5.775 13.166", "Si 5.760 7.700 14.528", "Si 7.685 3.852 15.890", "Si 7.685 5.777 17.252", "Si 5.449 5.771 7.799", "Si 5.796 7.695 9.084", "Si 0.018 3.848 10.444", "Si 7.681 5.773 11.805", "Si 1.907 1.925 13.166", "Si 1.910 3.850 14.528", "Si 3.835 7.702 15.890", "Si 3.836 1.928 17.253", "Si 5.449 1.921 7.799", "Si 5.797 3.846 9.084", "Si 0.017 7.697 10.444", "Si 7.681 1.924 11.805", "Si 1.907 5.775 13.167", "Si 1.910 7.700 14.528", "Si 3.835 3.852 15.890", "Si 3.836 5.777 17.252", "H 0.125 5.770 7.596", "H 2.165 5.771 6.426", "H 2.165 1.922 6.426", "H 0.125 1.922 7.597", "H 3.975 5.770 7.597", "H 6.015 5.771 6.426", "H 3.975 1.921 7.596", "H 6.015 1.921 6.426", "Si 1.911 5.779 18.613", "Si 1.912 7.704 19.975", "Si 3.836 3.857 21.339", "Si 3.837 5.782 22.703", "Si 5.762 1.932 24.059", "Si 5.763 3.856 25.419", "Si 7.687 7.714 26.790", "Si 7.686 1.940 28.157", "Si 1.915 5.780 29.493", "Si 1.915 7.703 30.845", "Si 3.840 3.878 32.250", "Si 1.911 1.930 18.615", "Si 1.912 3.855 19.977", "Si 3.836 7.705 21.338", "Si 3.837 1.931 22.699", "Si 5.763 5.785 24.064", "Si 5.763 7.711 25.426", "Si 7.685 3.856 26.784", "Si 7.686 5.782 28.141", "Si 1.915 1.948 29.516", "Si 1.915 3.877 30.882", "Si 3.821 7.702 32.219", "Si 5.761 5.779 18.614", "Si 5.761 7.704 19.977", "Si 7.687 3.857 21.339", "Si 7.688 5.782 22.703", "Si 1.913 1.933 24.062", "Si 1.914 3.856 25.426", "Si 3.840 7.714 26.791", "Si 3.842 1.940 28.157", "Si 5.764 5.784 29.506", "Si 5.765 7.699 30.879", "Si 7.691 3.878 32.250", "Si 5.761 1.929 18.615", "Si 5.761 3.855 19.977", "Si 7.687 7.705 21.338", "Si 7.688 1.931 22.699", "Si 1.913 5.784 24.067", "Si 1.914 7.711 25.428", "Si 3.842 3.856 26.784", "Si 3.842 5.782 28.141", "Si 5.764 1.938 29.529", "Si 5.765 3.874 30.885", "Si 7.709 7.702 32.219", "Si 3.837 5.806 33.625", "Si 5.766 1.930 34.908", "Ga 5.767 3.889 36.278", "Si 7.692 0.716 37.609", "Si 3.839 1.925 33.567", "Si 5.766 5.848 34.986", "Si 5.767 0.060 36.325", "Si 7.695 3.146 37.635", "Si 7.694 5.806 33.625", "Si 1.916 1.930 34.934", "Si 1.918 3.822 36.357", "Si 3.843 0.716 37.609", "Si 7.692 1.925 33.567", "Si 1.916 5.775 35.020", "Si 1.918 0.025 36.344", "Si 3.840 3.145 37.635", "Co 5.768 3.765 38.735", "Si 7.693 3.800 40.022", "Si 5.770 5.769 39.918", "Co 3.843 1.905 41.378", "Si 5.769 1.912 42.626", "Si 3.845 3.867 42.588", "Co 1.921 7.666 43.885", "Co 5.768 0.088 38.704", "Si 7.693 0.020 40.003", "Si 5.769 1.920 40.111", "Co 3.844 5.762 41.228", "Si 5.770 5.761 42.546", "Si 3.846 7.650 42.589", "Co 1.921 3.857 43.885", "Co 1.918 3.737 38.731", "Si 3.843 3.799 40.022", "Si 1.920 5.760 39.911", "Co 7.695 1.905 41.378", "Si 1.920 1.911 42.629", "Si 7.696 3.868 42.588", "Co 5.771 7.665 43.884", "Co 1.918 0.067 38.704", "Si 3.843 0.019 40.003", "Si 1.919 1.902 40.112", "Co 7.695 5.763 41.228", "Si 1.920 5.761 42.546", "Si 7.695 7.650 42.589", "Co 5.771 3.858 43.885", "Si 3.846 -0.010 45.188", "Si 1.922 1.912 45.198", "Co 7.697 5.764 46.493", "Si 3.846 3.838 45.187", "Si 1.922 5.762 45.201", "Co 7.696 1.914 46.494", "Si 7.695 -0.010 45.188", "Si 5.771 1.912 45.197", "Co 3.847 5.763 46.493", "Si 7.696 3.838 45.187", "Si 5.771 5.762 45.202", "Co 3.847 1.914 46.494", "Si 1.922 5.766 47.795", "Si 7.698 7.685 47.797", "Co 5.773 3.842 49.100", "Si 7.698 3.840 50.398", "Si 5.774 5.767 50.391", "Co 3.849 1.918 51.686", "Si 5.774 1.919 52.980", "Si 3.850 3.843 52.980", "Si 1.922 1.916 47.791", "Si 7.698 3.843 47.794", "Co 5.773 7.690 49.100", "Si 7.698 7.694 50.396", "Si 5.774 1.916 50.391", "Co 3.849 5.768 51.686", "Si 5.774 5.768 52.980", "Si 3.850 7.693 52.980", "Si 5.772 5.766 47.795", "Si 3.847 7.685 47.797", "Co 1.923 3.841 49.101", "Si 3.848 3.840 50.398", "Si 1.924 5.767 50.392", "Co 0.000 1.918 51.686", "Si 1.924 1.919 52.980", "Si 0.000 3.843 52.980", "Si 5.772 1.916 47.792", "Si 3.847 3.843 47.795", "Co 1.923 7.691 49.101", "Si 3.848 7.694 50.396", "Si 1.924 1.916 50.392", "Co 0.000 5.768 51.686", "Si 1.924 5.768 52.980", "Si 0.000 7.693 52.980"]}, "notes_on_the_results": {"warnings": ["At the interface r²SCAN puts Ga 0.39 eV lower as an interstitial, so the main values aren't those of its lowest site.", "In r²SCAN a site in the third atomic layer of Si is only 0.10 eV over the interface's lowest and gives a shift of +0.28 eV, so the shift hangs on which is taken.", "In r²SCAN a site in the first atomic layer of Si is only 0.10 eV over the interface's lowest and gives a shift of +0.04 eV, so the shift hangs on which is taken.", "On some of the other sites r²SCAN's Fermi level reaches a band edge, which limits their shifts."]}, "run_times": ["r²SCAN relaxation in our DFT code, 29 runs (172 to 344 atoms): 158 to 705 s each on 16 vCPUs (AMD EPYC, Intel Xeon).", "search of the dopant's sites with the learned potential PET-MAD (172 atoms): 803 s on 16 vCPUs (AMD EPYC).", "r²SCAN single point in our DFT code, 28 runs (2 to 344 atoms): 3 to 567 s each on 16 vCPUs (AMD EPYC).", "run in our DFT code that needed a larger machine (172 atoms): 458 s on 32 vCPUs (AMD EPYC).", "HSE06 single point in our DFT code, 6 runs (172 to 173 atoms): 375 to 800 s each on 60 vCPUs (AMD EPYC, Intel Xeon).", "HSE06 single point in our DFT code, 6 runs (172 to 173 atoms): 307 to 435 s each on 32 vCPUs (AMD EPYC).", "HSE06 single point in our DFT code (2 atoms): 7 s on 16 vCPUs (AMD EPYC).", "r²SCAN single point in our DFT code, 3 runs (344 atoms): 336 to 416 s each on 32 vCPUs (AMD EPYC).", "r²SCAN band edges of a bulk crystal in our DFT code, 2 runs (2 atoms): 5 s each on 16 vCPUs (AMD EPYC).", "HSE06 band edges of a bulk crystal in our DFT code (2 atoms): 7 s on 16 vCPUs (AMD EPYC)."]}